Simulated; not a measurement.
{"formula": "Ba6IrBi2", "space_group": "P2_1/c", "property": "electric field gradients and quadrupole couplings", "method": {"name": "r²SCAN+rVV10", "program": "dft", "known_error": "These runs use the DFT code's usual PAW data, as the ground state did."}, "notes": ["Spin–orbit coupling is left out, which can move the gradients at and beside Ir and Bi. In our tests it moved some heavy elements' by next to nothing, and Bi's in Bi₂Se₃ by over half.", "The gradients are those of the magnetic state, whose order, uneven filling of the orbitals or slight distortion can give a site a gradient or an asymmetry that the structure's symmetry forbids. Where it makes a site's atoms differ, the largest is given. An NQR line leaves out the hyperfine field of that order, which would split it.", "The remaining notes are on the crystal's structure and ground state.", "r²SCAN+rVV10 can give a metal moments that are too large, or that the real one lacks, and can choose the wrong order."], "caution": "Some of these results are doubtful; see the notes after them.", "values": {"sites": {"Ba1": {"Vzz_1e21_V_per_m2": -9.13, "asymmetry": 0.44, "isotope": "137Ba", "quadrupole_coupling_size_MHz": 52.1, "highest_NQR_line_MHz": 26.9}, "Ba2": {"Vzz_1e21_V_per_m2": 9.11, "asymmetry": 0.2, "isotope": "137Ba", "quadrupole_coupling_size_MHz": 52.0, "highest_NQR_line_MHz": 26.2}, "Ba3": {"Vzz_1e21_V_per_m2": -3.05, "asymmetry": 0.62, "isotope": "137Ba", "quadrupole_coupling_size_MHz": 17.4, "highest_NQR_line_MHz": 9.24}, "Ir": {"Vzz_1e21_V_per_m2": 4.77, "asymmetry": 0.88, "isotope": "191Ir", "quadrupole_coupling_size_MHz": 94.1, "highest_NQR_line_MHz": 52.8}, "Bi": {"Vzz_1e21_V_per_m2": -11.4, "asymmetry": 0.46, "Vzz_axis": "at 32° to its shortest bond (to Ba)", "isotope": "209Bi", "quadrupole_coupling_size_MHz": 116, "highest_NQR_line_MHz": 19.0}}}, "structure": {"cell": {"a": 7.855, "b": 9.351, "c": 13.375, "beta": 124.31}, "sites": [["Ba", "4e", 0.1341, 0.0348, 0.255], ["Ba", "4e", 0.2121, 0.7058, 0.0568], ["Ba", "4e", 0.3741, 0.1618, 0.0539], ["Ir", "2a", 0, 0, 0], ["Bi", "4e", 0.2937, 0.1071, 0.7427]], "relaxed_in": "r²SCAN+rVV10", "starting_structure": "a calculated one from the Alexandria database"}, "ground_state": {"method": "r²SCAN+rVV10", "program": "dft", "energy_above_hull_meV_per_atom": 57, "magnetic_order": "ferromagnetic"}, "notes_on_the_results": {"notes": ["The gradients are for atoms at rest. Vzz is the tensor's principal value of largest size. A coupling is the size of eQVzz/h, for the isotope's tabulated quadrupole moment Q (Stone, IAEA, INDC(NDS)-0833, 2021, and for Bi arXiv:2503.19488). A site's number counts its element's sites in the structure's order.", "The gradient at Ir is less sure than the known error says.", "At Ba1, Ba2, Ba3 and Ir, a coarser mesh of k-points may change the gradient by up to a quarter, or by 0.04 × 10²¹ V/m² where it is small.", "Where the asymmetry is near 1, Vzz's sign and axis say little.", "The remaining notes are on the crystal's structure and ground state.", "Spin–orbit coupling takes the ground state's density of states at the Fermi level from 0.24 to 0.33 per eV per atom."]}, "run_times": {"this_property": ["r²SCAN+rVV10 single point with electric field gradients (18 atoms, 240 k-points, spin-polarised): 4.8 min on 16 vCPUs (Intel Xeon).", "r²SCAN+rVV10 single point with electric field gradients on a coarser k-mesh as a check (18 atoms, 120 k-points, spin-polarised): 5.7 min on 16 vCPUs (Intel Xeon).", "Together these used 2.8 vCPU-hours."]}}